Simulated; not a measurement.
{"formula": "C20H34N2NiO4P2S4", "space_group": "P-1", "property": "magnetic ground state among collinear orders", "method": {"name": "r²SCAN+rVV10", "program": "dft", "known_error": "On insulators without a U in our tests, it told rightly whether a magnet has a net moment or is an antiferromagnet in 124 of 135, missed measured ordered moments by 0.4 μB on average, and gave an order to 9 of 22 that really have none. Its competing phases and elements may have used any of our builds. Put on one zero, their energies agreed within 0.13 meV per atom in nine of ten, but about one magnetic run in fifty ended in another state."}, "notes": ["The moments are spins alone, and a site's is that within a sphere whose radius is about 0.4 of its atom's shortest bond.", "A label such as S1 counts that element's sites, in the structure's order.", "Without a U, the gap in r²SCAN+rVV10 of a compound with moments on an open d shell can be several times too narrow."], "caution": "Some of these results are doubtful; see the notes after them.", "values": {"magnetic_order": "ferromagnetic", "kind_of_order_is_decided_in_this_method": false, "net_moment_μB_per_formula_unit": 2.0, "magnetisation_T": 0.035, "site_moments_μB": {"N": 0.03, "Ni": 1.48, "S1": 0.05, "S2": 0.05}, "list_of_orders": [{"order": "spins opposed in all of the Ni–Ni pairs at 8.26 Å, all at 9.01 Å and all at 9.57 Å", "energy_meV_per_magnetic_atom": -0.4}, {"order": "spins opposed in all of the Ni–Ni pairs at 8.26 Å, all at 9.01 Å and none at 9.57 Å", "energy_meV_per_magnetic_atom": -0.4}, {"order": "spins opposed in all of the Ni–Ni pairs at 8.26 Å, none at 9.01 Å and none at 9.57 Å", "energy_meV_per_magnetic_atom": -0.2}, {"order": "spins opposed in all of the Ni–Ni pairs at 8.26 Å, none at 9.01 Å and all at 9.57 Å", "energy_meV_per_magnetic_atom": -0.2}, {"order": "parallel spins", "energy_meV_per_magnetic_atom": 0}]}, "structure": {"cell": {"a": 8.26, "b": 9.006, "c": 9.567, "alpha": 85.92, "beta": 83.73, "gamma": 71.14}, "sites": [["N", "2i", 0.0719, 0.145, 0.1238], ["H", "2i", 0.0677, 0.4889, 0.7565], ["H", "2i", 0.1357, 0.6621, 0.9172], ["H", "2i", 0.1041, 0.5422, 0.4205], ["H", "2i", 0.1063, 0.8915, 0.6264], ["H", "2i", 0.1585, 0.9496, 0.4512], ["H", "2i", 0.3212, 0.457, 0.3585], ["H", "2i", 0.2207, 0.3272, 0.9173], ["H", "2i", 0.2879, 0.9673, 0.177], ["H", "2i", 0.3109, 0.6653, 0.4944], ["H", "2i", 0.2355, 0.3684, 0.5049], ["H", "2i", 0.3735, 0.123, 0.3404], ["H", "2i", 0.405, 0.7108, 0.6371], ["H", "2i", 0.4606, 0.7701, 0.462], ["H", "2i", 0.413, 0.1743, 0.95], ["H", "2i", 0.3932, 0.4626, 0.7522], ["H", "2i", 0.4154, 0.6878, 0.2085], ["H", "2i", 0.459, 0.437, 0.9248], ["Ni", "1a", 0, 0, 0], ["C", "2i", 0.0242, 0.7051, 0.8578], ["C", "2i", 0.0138, 0.3905, 0.2321], ["C", "2i", 0.1585, 0.3318, 0.3069], ["C", "2i", 0.2107, 0.9049, 0.5512], ["C", "2i", 0.212, 0.0884, 0.1946], ["C", "2i", 0.2057, 0.4308, 0.4039], ["C", "2i", 0.2595, 0.1763, 0.2855], ["C", "2i", 0.3565, 0.7533, 0.5352], ["C", "2i", 0.3512, 0.2649, 0.8731], ["C", "2i", 0.4532, 0.3755, 0.8322], ["P", "2i", 0.2253, 0.076, 0.7566], ["O", "2i", 0.2734, 0.0251, 0.5976], ["O", "2i", 0.3409, 0.1892, 0.7472], ["S", "2i", 0.0233, 0.8076, 0.2017], ["S", "2i", 0.2999, 0.8967, 0.8943]], "relaxed_in": "r²SCAN+rVV10", "starting_structure": "a measured one from the Crystallography Open Database"}, "ground_state": {"method": "r²SCAN+rVV10", "program": "dft", "energy_above_hull_meV_per_atom": 137}, "notes_on_the_results": {"notes": ["By their coarse meshes of k-points, the list's energies can be several meV off.", "Its volume ends 9% smaller than in the measured structure from which it began. The calculation leaves out thermal and zero-point expansion.", "The magnetic order is undecided, since the lowest states are too close to rank with confidence. One of them has opposed spins and no net moment, and the values are for another. The spins lie 8.3 Å or more apart and hardly couple, so they would be paramagnetic at all but the lowest temperatures.", "No state is clearly lower than this one, of those found from 13 collinear starts. The list's distances and energies, per Ni, are from rougher runs with fewer k-points, on the structure relaxed from parallel spins. With the full k-points, and relaxed only where that promised a gain, the best other state lies 0.4 meV per Ni lower. That is so slight that parallel spins are shown by convention. The gap depends on the order: in r²SCAN+rVV10 and on the same k-points, another state, with opposed spins and no net moment, has a gap that is 0.08 eV wider. The list leaves out further states, from −0.2 up.", "Other spin states of Ni were relaxed from the one that is given, of a net 2 μB per Ni, with any net moment held. They kept its symmetry, so another distortion could lower them. The state without spin polarisation lies 632 meV per Ni higher."]}}